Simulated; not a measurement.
{"formula": "BaAg3Au", "space_group": "I4mm", "property": "relaxed structure and formation energy", "method": {"name": "r²SCAN", "program": "dft", "known_error": "On alloys and other crystals with few anions or none in our tests, it missed measured formation enthalpies by 0.05 eV per atom and volumes by 1.5% on average. Its competing phases and elements may have used any of our builds. Put on one zero, their energies agreed within 0.13 meV per atom in nine of ten, but about one magnetic run in fifty ended in another state."}, "notes": ["A learned potential took the relaxation's first steps, and DFT finished it. No distortion of lower symmetry was looked for, except any that an order of spins or orbitals brings, so the crystal may be unstable against one.", "The values with spin–orbit coupling rest on a further run, with no atom moved. All the others leave it out.", "The hull is built from a list of measured and predicted phases of these elements, in the same method. Most of those were relaxed by a learned potential and then loosely by DFT, which in a few left the potential's cell as it was.", "In our tests the cohesive energies of 22 transition metals missed by 0.4 eV per atom on average, and a compound carries its elements' errors in proportion.", "The states at the Fermi level are averaged over about 0.1 eV.", "A label such as Ag1 counts that element's sites, in the structure's order.", "The formation energy is relative to bcc Ba, fcc Ag and fcc Au.", "Our list of phases has no other structure of this formula, so none was compared."], "values": {"formation_energy_eV_per_atom": -0.294, "energy_above_hull_meV_per_atom": 56, "cohesive_energy_eV_per_atom": 3.11, "band_gap_eV": 0.0, "states_at_fermi_level_per_eV_per_atom": 0.29, "unenhanced_sommerfeld_coefficient_mJ_per_K2_per_mol_of_atoms": 0.69, "density_g_per_cm3": 8.9, "volume_Å3_per_atom": 24.54, "magnetic_order": "none", "formation_energy_with_spin_orbit_eV_per_atom": -0.291, "band_gap_with_spin_orbit_eV": 0.0, "states_at_fermi_level_with_spin_orbit_per_eV_per_atom": 0.3, "dimensions_of_bonding": 3, "is_polar": true, "nearest_neighbours_Å": {"Ag–Au": 2.72, "Ag–Ag": 2.76, "Ba–Au": 3.45}, "neighbours": {"Ba": "4 Au at 3.45 Å and 12 Ag (4 at 3.53, 4 at 3.70 and 4 at 3.79 Å)", "Ag1": "1 Au at 2.72 Å, 4 Ag at 2.76 Å and 4 Ba at 3.53 Å", "Ag2": "6 Ag (2 at 2.76 and 4 at 3.21 Å), 2 Au at 2.81 Å and 4 Ba (2 at 3.70 and 2 at 3.79 Å) [distorted cuboctahedron]", "Au": "5 Ag (1 at 2.72 and 4 at 2.81 Å) and 4 Ba at 3.45 Å"}, "lowest_mixture_of_other_formulas": [{"formula": "BaAg13", "space_group": "Fm-3c", "share_of_atoms": 0.509, "formation_energy_eV_per_atom": -0.075, "structure_is_by_analogy": true}, {"formula": "BaAgAu", "space_group": "P-6m2", "share_of_atoms": 0.273, "formation_energy_eV_per_atom": -0.58, "structure_is_from": "OQMD"}, {"formula": "Ba2AgAu3", "space_group": "Fmmm", "share_of_atoms": 0.218, "formation_energy_eV_per_atom": -0.703, "structure_is_from": "Alexandria"}], "energy_above_that_mixture_meV_per_atom": 56}, "structure": {"cell": {"a": 4.54, "c": 11.905}, "sites": [["Ba", "2a", 0, 0, 0], ["Ag", "2a", 0, 0, 0.3776], ["Ag", "4b", 0, 0.5, 0.2451], ["Au", "2a", 0, 0, 0.6057]], "relaxed_in": "r²SCAN", "before_relaxation": {"source": "a calculated one from the Alexandria database", "space_group": "I4mm", "cell": {"a": 4.602, "c": 12.018}, "sites": [["Ba", "2a", 0, 0, 0], ["Ag", "2a", 0, 0, 0.378], ["Ag", "4b", 0, 0.5, 0.2447], ["Au", "2a", 0, 0, 0.6055]]}}, "notes_on_the_results": {"notes": ["No lower state came from starting with parallel spins."]}, "run_times": {"relaxation_and_ground_state": ["The learned potential PET-MAD, first guess at the structure, which DFT may not use (5 atoms): 20 s on 4 vCPUs (AMD EPYC).", "r²SCAN single point, 5 runs (5 atoms): from 8 s (243 k-points, light settings) to 21 s (864 k-points) on 4 vCPUs (AMD EPYC), summing to 63 s.", "r²SCAN relaxation (5 atoms, 288 k-points, 8 steps): 22 s on 4 vCPUs (AMD EPYC).", "r²SCAN relaxation (5 atoms, 864 k-points, 5 steps): 13 s on 16 vCPUs (AMD EPYC).", "r²SCAN single point with band energies (5 atoms, 400 k-points, bands at 153 k-points): 27 s on 4 vCPUs (AMD EPYC).", "r²SCAN single point with density of states (5 atoms, 147 k-points, 1,176-point k-mesh for the density of states): 19 s on 4 vCPUs (AMD EPYC).", "r²SCAN+SOC single point with density of states (5 atoms, 147 k-points, 1,176-point k-mesh for the density of states): 17 s on 16 vCPUs (AMD EPYC).", "Together these used 18 vCPU-minutes."]}}